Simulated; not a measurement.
{"formula": "CaSe", "space_group": "Fm-3m", "property": "point defect", "of": {"defect": "F on Se's site"}, "method": {"name": "r²SCAN+rVV10 supercell at one k-point, searched from several starting structures in PBEsol, corrected for its size, and set against HSE06's band edges", "program": "VASP 6.6.1, with our DFT code for the band edges and the permittivity, and pydefect 0.10.1 for the correction"}, "notes": ["Charges from +1 to −1 were calculated, in a supercell of 54 atoms whose images lie 12.5 Å apart. There, at one mean-value k-point, away from Γ, VASP relaxed ten defect structures with PBEsol, and then, with r²SCAN+rVV10, the best at each charge that the defect held. A relaxation stops, often at its first step in the second functional, once it is predicted to gain under 4 meV more in the first or 8 meV in the second, and that gain is counted. One that runs out of steps may have up to 50 meV left. The size correction (after Kumagai and Oba) uses a static permittivity of 10.8.", "The remaining notes are on the crystal's structure and ground state.", "The gap in r²SCAN+rVV10 is typically 20 to 30% too narrow, by our tests."], "caution": "Some of these results are doubtful; see the notes after them.", "values": {"host_band_gap_eV": 2.97, "stable_charges": [1, 0], "transition_levels": [{"charges": "+1/0", "above_valence_band_eV": 2.71, "below_conduction_band_eV": 0.25}], "formation_energy_with_fermi_level_at_valence_band_top_eV": {"+1": -1.38, "0": 1.33}, "formation_energy_with_fermi_level_in_mid_gap_eV": 0.1, "growth_for_these_energies": {"favours_the_defect": "most", "chemical_potentials_from_elements_at_0_K_eV": {"F": -6.43, "Se": -4.67}, "in_equilibrium_with": ["elemental Ca", "solid CaF₂ from the Materials Project"]}, "unpaired_electrons": {"+1": 0, "0": 1}, "capture_of_a_carrier": {"charge_before": 0, "captures": "hole", "zero_phonon_line_eV": 2.71, "relaxation_energy_eV": 0.77, "mean_phonon_energy_meV": 27, "huang_rhys_factor": 28.6, "classical_barrier_to_nonradiative_capture_eV": 1.22, "emission_peak_if_radiative_eV": 1.94, "emission_width_at_300_K_eV": 0.49}}, "structure": {"cell": {"a": 5.908}, "sites": [["Ca", "4a", 0, 0, 0], ["Se", "4b", 0.5, 0.5, 0.5]], "relaxed_in": "r²SCAN+rVV10", "starting_structure": "a measured one from the Crystallography Open Database"}, "ground_state": {"method": "r²SCAN+rVV10", "program": "our DFT code", "energy_above_hull_meV_per_atom": 0, "magnetic_order": "none"}, "notes_on_the_results": {"notes": ["Aligned by the mean electrostatic potential, HSE06's valence-band top lies 0.29 eV below r²SCAN+rVV10's, and its conduction-band bottom 0.23 eV above r²SCAN+rVV10's, whose gap is 2.45 eV with the supercell's settings. Unless it is said below, a deep level stays put while those edges move, so its depth changes by that edge's shift.", "At a charge of +1, it has 3 Ca at 2.42 Å, where Se had 6 Ca at 2.95 Å (of which 3 Ca are now 3.68 Å away), and lies 0.8 Å off the site. At a charge of 0, with one unpaired electron and 66% of the atoms' spin on three Ca and one F, it has 3 Ca at 2.31 Å, where Se had 6 Ca at 2.95 Å (of which 3 Ca are now 3.85 Å away), and lies 1.2 Å off the site.", "At a charge of 0 the defect can capture a hole from the valence-band top, which frees 2.71 eV. The atoms then move, by 3.0 amu^½ Å in mass-weighted distance, and give 0.77 eV to phonons, so the emission peaks at 1.94 eV. Of that relaxation, 0.20 eV is the correction for the cell's size, mostly for the ions' polarisation beyond it. The motion and its forces are only those within the cell. By the forces that set off that motion, the phonons' mean energy is 27 meV, and so the Huang–Rhys factor is 29. That makes the band 0.34 eV wide at half its height in the cold, and 0.49 eV at 300 K. The two states' parabolas cross 1.2 eV up, which is the classical barrier to capture without light. Any error in HSE06's gap passes into these energies. Stiff modes rule the phonons' mean energy, so the Huang–Rhys factor is a lower bound. In our tests in GaN, this method's emission peaks were 0.15 to 0.9 eV too low.", "At a charge of −1 the extra electrons spread widely from each of the search's usual starting structures that settled in PBEsol, whose conduction band lies too low. So three distorted starting structures were relaxed again at a k-point where that band lies 0.27 eV higher. None gave a settled structure with those electrons localised in the gap. A DX centre isn't ruled out.", "F₂ is taken as no richer than at 1000 K and 1 bar, and all else is at 0 K. With the Fermi level less than 1.38 eV above the valence-band top its energy is below zero, so it would form until it had pushed the Fermi level back.", "Only the nearest neighbours are listed, so longer bonds may be left out. HSE06 often makes so wide a gap too narrow, by a few tenths of an eV or, in the widest, by over 2 eV, so levels may lie further from one edge or both than is given, and one just inside the true gap may be missed. The edges' error also passes into the formation energies of charged states, and of those with a shallow or localised carrier."], "on_the_method": {"known_error": "Twenty donors' levels were 0.15 eV from measured ones on average, but the seven deeper than 0.1 eV were 0.4 off and the worst 1.4; formation energies were 0.5 eV off for Schottky and Frenkel pairs, nearly all in halides, and a like calculation of neutral oxygen vacancies was 0.8 eV off."}}, "run_times": {"this_property": ["Our DFT code, r²SCAN single point, 2 runs (2 atoms): 4 s (6×6×6 k-mesh) and 4 s (9×9×9 k-mesh) on 4 vCPUs (AMD EPYC).", "Our DFT code, r²SCAN single point with band energies, 2 runs (2 atoms, 6×6×6 k-mesh): 4 s (bands at 46 k-points) and 4 s (bands at 6 k-points) on 4 vCPUs (AMD EPYC).", "Our DFT code, HSE06 single point (2 atoms, 6×6×6 k-mesh): 4 s on 16 vCPUs (AMD EPYC).", "Our DFT code, r²SCAN single point with band energies (2 atoms, 7×7×7 k-mesh, bands at 4 k-points): 4 s on 4 vCPUs (AMD EPYC).", "Our DFT code, r²SCAN DFPT Γ-point phonons, permittivity and Born charges with their ground state (2 atoms, 6×6×6 k-mesh, further k-points of its own for the field's response): 11 s on 4 vCPUs (AMD EPYC).", "pydefect, finite-size charge corrections, 10 runs: 2 to 3 s each on 4 vCPUs, summing to 26 s.", "Its runs, timed or not, include those on the perfect crystal, and any on an element, but not those behind its hull of competing phases."]}}